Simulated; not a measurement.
{"material": "amorphous P₂Ti₂O₉ on 4H-SiC", "family": "amorphous insulators on GaN and silicon carbide", "design": {"channel": "4H-SiC", "host": "P", "guest": "Ti", "share": 0.5, "nitrogen": 0}, "what": "one periodic stack of amorphous P₂Ti₂O₉ and 4H-SiC(0001), with two interfaces", "formula": "Ti16C120H24O84P16Si120", "method": "Quenched from the melt with the learned potential PET-MAD, and partly relaxed in r²SCAN with the channel's inner planes held. The barriers use this stack's line-up, HSE06 edges for the channel, and dielectric-dependent PBE0 edges for the vibrating glass. The channel is two mirrored halves, whose backs are capped with hydrogen and face each other across a gap.", "check_against_measurements": {"summary": "Barriers for holes were compared with 18 photoemission values from three groups, mostly of simple oxides on GaN. A change of insulator within one group's values was 0.63 eV off, against 1.03 eV for predicting no change, but among the metal oxides alone it was hardly better than predicting no change. Barriers for electrons failed the same check (1.6 eV off, no better than no change), and oxynitrides, the interface's own dipole and the other properties are unchecked.", "properties": {"barrier for holes": {"bar": "missed, with an error in a change of 0.63 eV, where 0.5 was allowed and predicting no change gives 1.03", "least_change_taken_as_resolved": "0.65 eV"}}, "failed": {"barrier for electrons": "an error in a change of 1.63 eV, against a bar of 0.50 and 1.60 for predicting no change"}}, "known_limit": "Against 12 measured cases on GaN and SiC, ten of this method's conduction edges were within about 0.8 eV, as often high as low. MgO's was about 3 eV too low, and that of an oxide of Al and Ti 1.5 eV too high. So a change in the barrier for electrons between insulators was no better than predicting none.", "caveats": ["By our own rule, a cell is partly crystallised if its cations' strongest Bragg peak is over half a perfect crystal's. Glassy ones have 0.15 to 0.4 of it, and some lie between.", "The hybrid's gaps of these glasses can miss those of real films by about 2 eV either way. Silica's is 9.9 eV against a measured 8.9 (Afanas'ev and Stesmans, 2000), and MgO's barriers on GaN are 2.3 eV for holes and 0.1 for electrons, against a measured 1.2 and 2.8 (Supardan and colleagues, 2019)."], "quench_ps": 13.8, "partly_crystallised": false, "strongest_bragg_peak_of_the_cations": 0.259, "barriers_ev": {"electrons": 0.745, "holes": 2.143}, "r2scan_gap_at_one_k_point_ev": 2.103, "largest_force_left_ev_angstrom": 0.079, "structure_from_learned_potential": {"lattice_angstrom": [[9.228, 5.328, 0.0], [-9.228, 5.328, 0.0], [0.0, 0.0, 46.628]], "sites_fractional": [["Si", 0.9986, 0.5039, 0.5858], ["Si", 0.1616, 0.8336, 0.5862], ["Si", 0.9966, 0.0069, 0.5876], ["Si", 0.1658, 0.3359, 0.5865], ["Si", 0.3313, 0.6701, 0.5867], ["Si", 0.3241, 0.1646, 0.5872], ["Si", 0.4955, 0.503, 0.5894], ["Si", 0.6587, 0.8328, 0.5896], ["Si", 0.4951, 0.0089, 0.5887], ["Si", 0.6663, 0.338, 0.5898], ["Si", 0.8338, 0.6707, 0.5862], ["Si", 0.8307, 0.1685, 0.5881], ["C", 0.1649, 0.6691, 0.5733], ["C", 0.3271, 0.9997, 0.5737], ["C", 0.1634, 0.1693, 0.5729], ["C", 0.3322, 0.5031, 0.5739], ["C", 0.4972, 0.8396, 0.5749], ["C", 0.4974, 0.3348, 0.5765], ["C", 0.6645, 0.668, 0.5754], ["C", 0.8262, 0.9993, 0.5748], ["C", 0.6658, 0.1721, 0.5754], ["C", 0.8302, 0.5015, 0.5739], ["C", 0.9981, 0.8386, 0.5739], ["C", 0.9976, 0.3363, 0.5742], ["Si", 0.1668, 0.6672, 0.5331], ["Si", 0.3321, 0.9994, 0.5335], ["Si", 0.1661, 0.167, 0.5333], ["Si", 0.3335, 0.5004, 0.5337], ["Si", 0.5, 0.8351, 0.5342], ["Si", 0.4999, 0.3338, 0.5346], ["Si", 0.6661, 0.667, 0.5343], ["Si", 0.8314, 0.9994, 0.5342], ["Si", 0.6666, 0.1678, 0.5343], ["Si", 0.832, 0.4994, 0.5335], ["Si", 0.9998, 0.8348, 0.5334], ["Si", 0.9995, 0.3336, 0.5336], ["C", 0.1667, 0.5, 0.5203], ["C", 0.3333, 0.8333, 0.5203], ["C", 0.1667, 1.0, 0.5203], ["C", 0.3333, 0.3333, 0.5203], ["C", 0.5, 0.6667, 0.5203], ["C", 0.5, 0.1667, 0.5203], ["C", 0.6667, 0.5, 0.5203], ["C", 0.8333, 0.8333, 0.5203], ["C", 0.6667, 1.0, 0.5203], ["C", 0.8333, 0.3333, 0.5203], ["C", 0.0, 0.6667, 0.5203], ["C", 0.0, 0.1667, 0.5203], ["Si", 0.1667, 0.5, 0.4797], ["Si", 0.3333, 0.8333, 0.4797], ["Si", 0.1667, 1.0, 0.4797], ["Si", 0.3333, 0.3333, 0.4797], ["Si", 0.5, 0.6667, 0.4797], ["Si", 0.5, 0.1667, 0.4797], ["Si", 0.6667, 0.5, 0.4797], ["Si", 0.8333, 0.8333, 0.4797], ["Si", 0.6667, 1.0, 0.4797], ["Si", 0.8333, 0.3333, 0.4797], ["Si", 0.0, 0.6667, 0.4797], ["Si", 0.0, 0.1667, 0.4797], ["C", 0.1667, 0.6667, 0.4662], ["C", 0.3333, 0.0, 0.4662], ["C", 0.1667, 0.1667, 0.4662], ["C", 0.3333, 0.5, 0.4662], ["C", 0.5, 0.8333, 0.4662], ["C", 0.5, 0.3333, 0.4662], ["C", 0.6667, 0.6667, 0.4662], ["C", 0.8333, 0.0, 0.4662], ["C", 0.6667, 0.1667, 0.4662], ["C", 0.8333, 0.5, 0.4662], ["C", 0.0, 0.8333, 0.4662], ["C", 0.0, 0.3333, 0.4662], ["Si", 0.1667, 0.6667, 0.4257], ["Si", 0.3333, 0.0, 0.4257], ["Si", 0.1667, 0.1667, 0.4257], ["Si", 0.3333, 0.5, 0.4257], ["Si", 0.5, 0.8333, 0.4257], ["Si", 0.5, 0.3333, 0.4257], ["Si", 0.6667, 0.6667, 0.4257], ["Si", 0.8333, 0.0, 0.4257], ["Si", 0.6667, 0.1667, 0.4257], ["Si", 0.8333, 0.5, 0.4257], ["Si", 0.0, 0.8333, 0.4257], ["Si", 0.0, 0.3333, 0.4257], ["C", 1.0, 0.5, 0.4123], ["C", 0.1667, 0.8333, 0.4123], ["C", 0.0, 0.0, 0.4123], ["C", 0.1667, 0.3333, 0.4123], ["C", 0.3333, 0.6667, 0.4123], ["C", 0.3333, 0.1667, 0.4123], ["C", 0.5, 0.5, 0.4123], ["C", 0.6667, 0.8333, 0.4123], ["C", 0.5, 1.0, 0.4123], ["C", 0.6667, 0.3333, 0.4123], ["C", 0.8333, 0.6667, 0.4123], ["C", 0.8333, 0.1667, 0.4123], ["Si", 1.0, 0.5, 0.3717], ["Si", 0.1667, 0.8333, 0.3717], ["Si", 0.0, 0.0, 0.3717], ["Si", 0.1667, 0.3333, 0.3717], ["Si", 0.3333, 0.6667, 0.3717], ["Si", 0.3333, 0.1667, 0.3717], ["Si", 0.5, 0.5, 0.3717], ["Si", 0.6667, 0.8333, 0.3717], ["Si", 0.5, 1.0, 0.3717], ["Si", 0.6667, 0.3333, 0.3717], ["Si", 0.8333, 0.6667, 0.3717], ["Si", 0.8333, 0.1667, 0.3717], ["C", 0.1667, 0.6667, 0.3582], ["C", 0.3333, 0.0, 0.3582], ["C", 0.1667, 0.1667, 0.3582], ["C", 0.3333, 0.5, 0.3582], ["C", 0.5, 0.8333, 0.3582], ["C", 0.5, 0.3333, 0.3582], ["C", 0.6667, 0.6667, 0.3582], ["C", 0.8333, 0.0, 0.3582], ["C", 0.6667, 0.1667, 0.3582], ["C", 0.8333, 0.5, 0.3582], ["C", 0.0, 0.8333, 0.3582], ["C", 0.0, 0.3333, 0.3582], ["H", 0.1667, 0.6667, 0.3353], ["H", 0.3333, 0.0, 0.3353], ["H", 0.1667, 0.1667, 0.3353], ["H", 0.3333, 0.5, 0.3353], ["H", 0.5, 0.8333, 0.3353], ["H", 0.5, 0.3333, 0.3353], ["H", 0.6667, 0.6667, 0.3353], ["H", 0.8333, 0.0, 0.3353], ["H", 0.6667, 0.1667, 0.3353], ["H", 0.8333, 0.5, 0.3353], ["H", 0.0, 0.8333, 0.3353], ["H", 0.0, 0.3333, 0.3353], ["Si", 0.0045, 0.5046, 0.0006], ["Si", 0.1643, 0.8283, 0.9989], ["Si", 0.0019, 0.0032, 0.0015], ["Si", 0.1692, 0.3351, 0.0006], ["Si", 0.3429, 0.672, 0.0005], ["Si", 0.3331, 0.1682, 0.9991], ["Si", 0.5054, 0.5023, 0.9998], ["Si", 0.6716, 0.8405, 1.0], ["Si", 0.5081, 0.0056, 0.9993], ["Si", 0.6706, 0.3372, 0.9998], ["Si", 0.8335, 0.6698, 0.0014], ["Si", 0.8352, 0.1697, 0.0007], ["C", 0.1719, 0.6687, 0.0133], ["C", 0.3336, 0.999, 0.0108], ["C", 0.1693, 0.169, 0.0143], ["C", 0.3374, 0.5017, 0.0128], ["C", 0.5051, 0.8387, 0.0139], ["C", 0.5013, 0.3333, 0.0129], ["C", 0.6677, 0.6711, 0.0137], ["C", 0.8366, 0.0036, 0.0143], ["C", 0.6698, 0.1721, 0.0139], ["C", 0.837, 0.5034, 0.0137], ["C", 0.0025, 0.835, 0.0131], ["C", 0.0031, 0.3374, 0.013], ["Si", 0.1677, 0.6673, 0.0541], ["Si", 0.3332, 0.9996, 0.0531], ["Si", 0.1673, 0.1672, 0.0543], ["Si", 0.3343, 0.5002, 0.0539], ["Si", 0.5011, 0.8345, 0.0541], ["Si", 0.4999, 0.333, 0.0537], ["Si", 0.6665, 0.6675, 0.0541], ["Si", 0.8335, 0.0004, 0.0544], ["Si", 0.6669, 0.1676, 0.0541], ["Si", 0.8338, 0.5001, 0.0542], ["Si", 0.0007, 0.8336, 0.0541], ["Si", 0.0003, 0.334, 0.054], ["C", 0.1667, 0.5, 0.0674], ["C", 0.3333, 0.8333, 0.0674], ["C", 0.1667, 1.0, 0.0674], ["C", 0.3333, 0.3333, 0.0674], ["C", 0.5, 0.6667, 0.0674], ["C", 0.5, 0.1667, 0.0674], ["C", 0.6667, 0.5, 0.0674], ["C", 0.8333, 0.8333, 0.0674], ["C", 0.6667, 1.0, 0.0674], ["C", 0.8333, 0.3333, 0.0674], ["C", 0.0, 0.6667, 0.0674], ["C", 0.0, 0.1667, 0.0674], ["Si", 0.1667, 0.5, 0.108], ["Si", 0.3333, 0.8333, 0.108], ["Si", 0.1667, 1.0, 0.108], ["Si", 0.3333, 0.3333, 0.108], ["Si", 0.5, 0.6667, 0.108], ["Si", 0.5, 0.1667, 0.108], ["Si", 0.6667, 0.5, 0.108], ["Si", 0.8333, 0.8333, 0.108], ["Si", 0.6667, 1.0, 0.108], ["Si", 0.8333, 0.3333, 0.108], ["Si", 0.0, 0.6667, 0.108], ["Si", 0.0, 0.1667, 0.108], ["C", 0.1667, 0.6667, 0.1215], ["C", 0.3333, 0.0, 0.1215], ["C", 0.1667, 0.1667, 0.1215], ["C", 0.3333, 0.5, 0.1215], ["C", 0.5, 0.8333, 0.1215], ["C", 0.5, 0.3333, 0.1215], ["C", 0.6667, 0.6667, 0.1215], ["C", 0.8333, 0.0, 0.1215], ["C", 0.6667, 0.1667, 0.1215], ["C", 0.8333, 0.5, 0.1215], ["C", 0.0, 0.8333, 0.1215], ["C", 0.0, 0.3333, 0.1215], ["Si", 0.1667, 0.6667, 0.162], ["Si", 0.3333, 0.0, 0.162], ["Si", 0.1667, 0.1667, 0.162], ["Si", 0.3333, 0.5, 0.162], ["Si", 0.5, 0.8333, 0.162], ["Si", 0.5, 0.3333, 0.162], ["Si", 0.6667, 0.6667, 0.162], ["Si", 0.8333, 0.0, 0.162], ["Si", 0.6667, 0.1667, 0.162], ["Si", 0.8333, 0.5, 0.162], ["Si", 0.0, 0.8333, 0.162], ["Si", 0.0, 0.3333, 0.162], ["C", 1.0, 0.5, 0.1754], ["C", 0.1667, 0.8333, 0.1754], ["C", 0.0, 0.0, 0.1754], ["C", 0.1667, 0.3333, 0.1754], ["C", 0.3333, 0.6667, 0.1754], ["C", 0.3333, 0.1667, 0.1754], ["C", 0.5, 0.5, 0.1754], ["C", 0.6667, 0.8333, 0.1754], ["C", 0.5, 1.0, 0.1754], ["C", 0.6667, 0.3333, 0.1754], ["C", 0.8333, 0.6667, 0.1754], ["C", 0.8333, 0.1667, 0.1754], ["Si", 1.0, 0.5, 0.216], ["Si", 0.1667, 0.8333, 0.216], ["Si", 0.0, 0.0, 0.216], ["Si", 0.1667, 0.3333, 0.216], ["Si", 0.3333, 0.6667, 0.216], ["Si", 0.3333, 0.1667, 0.216], ["Si", 0.5, 0.5, 0.216], ["Si", 0.6667, 0.8333, 0.216], ["Si", 0.5, 1.0, 0.216], ["Si", 0.6667, 0.3333, 0.216], ["Si", 0.8333, 0.6667, 0.216], ["Si", 0.8333, 0.1667, 0.216], ["C", 0.1667, 0.6667, 0.2295], ["C", 0.3333, 0.0, 0.2295], ["C", 0.1667, 0.1667, 0.2295], ["C", 0.3333, 0.5, 0.2295], ["C", 0.5, 0.8333, 0.2295], ["C", 0.5, 0.3333, 0.2295], ["C", 0.6667, 0.6667, 0.2295], ["C", 0.8333, 0.0, 0.2295], ["C", 0.6667, 0.1667, 0.2295], ["C", 0.8333, 0.5, 0.2295], ["C", 0.0, 0.8333, 0.2295], ["C", 0.0, 0.3333, 0.2295], ["H", 0.1667, 0.6667, 0.2525], ["H", 0.3333, 0.0, 0.2525], ["H", 0.1667, 0.1667, 0.2525], ["H", 0.3333, 0.5, 0.2525], ["H", 0.5, 0.8333, 0.2525], ["H", 0.5, 0.3333, 0.2525], ["H", 0.6667, 0.6667, 0.2525], ["H", 0.8333, 0.0, 0.2525], ["H", 0.6667, 0.1667, 0.2525], ["H", 0.8333, 0.5, 0.2525], ["H", 0.0, 0.8333, 0.2525], ["H", 0.0, 0.3333, 0.2525], ["Ti", 0.3907, 0.7161, 0.9277], ["O", 0.1926, 0.7929, 0.8705], ["O", 0.8604, 0.6588, 0.8473], ["O", 0.6258, 0.8053, 0.6241], ["P", 0.6042, 0.4722, 0.7501], ["Ti", 0.0634, 0.4641, 0.7919], ["O", 0.6065, 0.3803, 0.8297], ["O", 0.5369, 0.0176, 0.965], ["O", 0.3319, 0.6672, 0.6219], ["O", 0.4867, 0.5173, 0.6243], ["O", 0.0099, 0.0128, 0.9662], ["O", 0.3925, 0.877, 0.7154], ["O", 0.7015, 0.5163, 0.6683], ["O", 0.0446, 0.3569, 0.8268], ["P", 0.9577, 0.1425, 0.8928], ["O", 0.9739, 0.6565, 0.7203], ["O", 0.0802, 0.0445, 0.7214], ["O", 0.0414, 0.3115, 0.7691], ["O", 0.996, 0.0289, 0.6219], ["Ti", 0.0235, 0.6878, 0.8772], ["O", 0.953, 0.6272, 0.9222], ["O", 0.9862, 0.8465, 0.887], ["O", 0.178, 0.357, 0.7146], ["O", 0.4181, 0.7598, 0.8303], ["O", 0.6668, 0.4485, 0.7764], ["O", 0.3906, 0.4045, 0.8148], ["O", 0.3689, 0.9082, 0.6658], ["P", 0.9976, 0.6662, 0.6347], ["O", 0.2515, 0.5087, 0.8577], ["P", 0.5737, 0.6072, 0.8913], ["Ti", 0.6839, 0.5134, 0.946], ["O", 0.9465, 0.8473, 0.6841], ["O", 0.8889, 0.393, 0.7258], ["O", 0.363, 0.6797, 0.9659], ["O", 0.6933, 0.7637, 0.8861], ["O", 0.5263, 0.8879, 0.9184], ["P", 0.1662, 0.4416, 0.6884], ["O", 0.3539, 0.1957, 0.8478], ["O", 0.8436, 0.6986, 0.7922], ["O", 0.4837, 0.0436, 0.6221], ["O", 0.6855, 0.3607, 0.6257], ["O", 0.1941, 0.6631, 0.924], ["O", 0.1352, 0.5609, 0.703], ["P", 0.0202, 0.5436, 0.7271], ["P", 0.4757, 0.9007, 0.6862], ["O", 0.6863, 0.5009, 0.7225], ["O", 0.3011, 0.5767, 0.7949], ["P", 0.7708, 0.785, 0.8009], ["O", 0.3131, 0.1672, 0.9638], ["O", 0.6228, 0.0408, 0.6883], ["O", 0.0017, 0.5332, 0.6214], ["O", 0.5087, 0.5386, 0.8628], ["O", 0.6814, 0.8634, 0.9648], ["O", 0.0303, 0.3009, 0.8808], ["Ti", 0.0039, 0.1885, 0.6416], ["O", 0.8453, 0.1748, 0.6231], ["Ti", 0.3672, 0.0731, 0.6499], ["Ti", 0.4665, 0.9611, 0.7494], ["Ti", 0.835, 0.6585, 0.6963], ["O", 0.566, 0.6, 0.7544], ["O", 0.0132, 0.0997, 0.675], ["O", 0.8849, 0.1428, 0.7236], ["O", 0.4208, 0.2073, 0.7949], ["O", 0.8259, 0.1617, 0.9662], ["O", 0.7609, 0.8536, 0.7712], ["O", 0.3024, 0.1439, 0.6216], ["O", 0.6316, 0.1274, 0.7419], ["O", 0.6353, 0.5229, 0.9073], ["O", 0.1557, 0.6752, 0.8102], ["Ti", 0.1525, 0.1642, 0.9477], ["P", 0.6597, 0.7673, 0.7444], ["O", 0.8652, 0.6726, 0.6216], ["Ti", 0.6849, 0.0113, 0.9436], ["P", 0.3499, 0.1901, 0.765], ["Ti", 0.7834, 0.5261, 0.814], ["O", 0.2087, 0.0324, 0.6763], ["O", 0.8615, 0.9034, 0.8218], ["P", 0.4394, 0.2954, 0.8252], ["O", 0.0842, 0.1497, 0.9109], ["O", 0.3074, 0.5146, 0.6726], ["P", 0.0717, 0.6521, 0.9429], ["O", 0.5645, 0.8311, 0.742], ["O", 0.0358, 0.347, 0.6701], ["O", 0.8927, 0.4556, 0.8023], ["O", 0.2069, 0.1847, 0.7663], ["O", 0.1365, 0.7919, 0.9628], ["O", 0.5038, 0.7786, 0.6782], ["O", 0.7488, 0.7689, 0.7194], ["Ti", 0.8643, 0.8363, 0.8626], ["O", 0.1653, 0.3214, 0.9653], ["O", 0.6786, 0.3596, 0.9645], ["Ti", 0.4633, 0.6569, 0.6443], ["Ti", 0.0665, 0.2109, 0.7404], ["O", 0.0067, 0.5017, 0.8656], ["P", 0.6661, 0.3616, 0.6594], ["Ti", 0.4216, 0.5776, 0.8308], ["O", 0.0945, 0.5785, 0.7557], ["Ti", 0.7611, 0.1986, 0.7118], ["O", 0.7586, 0.3168, 0.6759], ["O", 0.8284, 0.1083, 0.912], ["O", 0.5046, 0.2507, 0.6654], ["O", 0.1577, 0.3252, 0.6213], ["O", 0.016, 0.5219, 0.9646], ["O", 0.1362, 0.8061, 0.6227], ["P", 0.314, 0.7258, 0.8048], ["O", 0.6177, 0.6851, 0.8126], ["O", 0.3557, 0.0633, 0.7518], ["O", 0.916, 0.0393, 0.8682], ["O", 0.3856, 0.8506, 0.783], ["P", 0.0661, 0.0066, 0.6897], ["O", 0.4499, 0.3324, 0.7458], ["O", 0.4521, 0.6, 0.9107], ["P", 0.0863, 0.424, 0.8566], ["O", 0.8217, 0.6635, 0.9664], ["O", 0.5301, 0.5051, 0.9648], ["O", 0.9847, 0.6493, 0.6662]]}, "structure_after_r2scan": {"lattice_angstrom": [[9.228, 5.328, 0.0], [-9.228, 5.328, 0.0], [0.0, 0.0, 46.628]], "sites_fractional": [["Si", 0.9985, 0.5003, 0.5856], ["Si", 0.1618, 0.8303, 0.5863], ["Si", 0.9967, 0.0029, 0.5872], ["Si", 0.1651, 0.3321, 0.5867], ["Si", 0.3308, 0.6664, 0.5867], ["Si", 0.3247, 0.1616, 0.5874], ["Si", 0.4957, 0.4993, 0.5891], ["Si", 0.6585, 0.8293, 0.5894], ["Si", 0.4948, 0.0045, 0.5885], ["Si", 0.6663, 0.3341, 0.5898], ["Si", 0.8341, 0.6672, 0.5865], ["Si", 0.831, 0.1649, 0.5881], ["C", 0.165, 0.6662, 0.5733], ["C", 0.3272, 0.9969, 0.5737], ["C", 0.164, 0.1666, 0.573], ["C", 0.3318, 0.4998, 0.5739], ["C", 0.4968, 0.8363, 0.5748], ["C", 0.4976, 0.3317, 0.5765], ["C", 0.6652, 0.6652, 0.5754], ["C", 0.8262, 0.9963, 0.5746], ["C", 0.6657, 0.1687, 0.5755], ["C", 0.8297, 0.4982, 0.574], ["C", 0.9981, 0.8352, 0.5739], ["C", 0.9976, 0.3333, 0.5742], ["Si", 0.167, 0.6668, 0.5332], ["Si", 0.3318, 0.9988, 0.5336], ["Si", 0.1663, 0.1665, 0.5334], ["Si", 0.3332, 0.4996, 0.5337], ["Si", 0.4999, 0.8344, 0.5342], ["Si", 0.4998, 0.3332, 0.5347], ["Si", 0.6665, 0.6665, 0.5343], ["Si", 0.8313, 0.9988, 0.5342], ["Si", 0.6667, 0.1671, 0.5344], ["Si", 0.8318, 0.4988, 0.5336], ["Si", 0.9998, 0.8342, 0.5335], ["Si", 0.9995, 0.3332, 0.5337], ["C", 0.1667, 0.5, 0.5203], ["C", 0.3333, 0.8333, 0.5203], ["C", 0.1667, 1.0, 0.5203], ["C", 0.3333, 0.3333, 0.5203], ["C", 0.5, 0.6667, 0.5203], ["C", 0.5, 0.1667, 0.5203], ["C", 0.6667, 0.5, 0.5203], ["C", 0.8333, 0.8333, 0.5203], ["C", 0.6667, 1.0, 0.5203], ["C", 0.8333, 0.3333, 0.5203], ["C", 0.0, 0.6667, 0.5203], ["C", 0.0, 0.1667, 0.5203], ["Si", 0.1667, 0.5, 0.4797], ["Si", 0.3333, 0.8333, 0.4797], ["Si", 0.1667, 1.0, 0.4797], ["Si", 0.3333, 0.3333, 0.4797], ["Si", 0.5, 0.6667, 0.4797], ["Si", 0.5, 0.1667, 0.4797], ["Si", 0.6667, 0.5, 0.4797], ["Si", 0.8333, 0.8333, 0.4797], ["Si", 0.6667, 1.0, 0.4797], ["Si", 0.8333, 0.3333, 0.4797], ["Si", 0.0, 0.6667, 0.4797], ["Si", 0.0, 0.1667, 0.4797], ["C", 0.1667, 0.6667, 0.4662], ["C", 0.3333, 0.0, 0.4662], ["C", 0.1667, 0.1667, 0.4662], ["C", 0.3333, 0.5, 0.4662], ["C", 0.5, 0.8333, 0.4662], ["C", 0.5, 0.3333, 0.4662], ["C", 0.6667, 0.6667, 0.4662], ["C", 0.8333, 0.0, 0.4662], ["C", 0.6667, 0.1667, 0.4662], ["C", 0.8333, 0.5, 0.4662], ["C", 0.0, 0.8333, 0.4662], ["C", 0.0, 0.3333, 0.4662], ["Si", 0.1667, 0.6667, 0.4257], ["Si", 0.3333, 0.0, 0.4257], ["Si", 0.1667, 0.1667, 0.4257], ["Si", 0.3333, 0.5, 0.4257], ["Si", 0.5, 0.8333, 0.4257], ["Si", 0.5, 0.3333, 0.4257], ["Si", 0.6667, 0.6667, 0.4257], ["Si", 0.8333, 0.0, 0.4257], ["Si", 0.6667, 0.1667, 0.4257], ["Si", 0.8333, 0.5, 0.4257], ["Si", 0.0, 0.8333, 0.4257], ["Si", 0.0, 0.3333, 0.4257], ["C", 1.0, 0.5, 0.4123], ["C", 0.1667, 0.8333, 0.4123], ["C", 0.0, 0.0, 0.4123], ["C", 0.1667, 0.3333, 0.4123], ["C", 0.3333, 0.6667, 0.4123], ["C", 0.3333, 0.1667, 0.4123], ["C", 0.5, 0.5, 0.4123], ["C", 0.6667, 0.8333, 0.4123], ["C", 0.5, 1.0, 0.4123], ["C", 0.6667, 0.3333, 0.4123], ["C", 0.8333, 0.6667, 0.4123], ["C", 0.8333, 0.1667, 0.4123], ["Si", 1.0, 0.5, 0.3717], ["Si", 0.1667, 0.8333, 0.3717], ["Si", 0.0, 0.0, 0.3717], ["Si", 0.1667, 0.3333, 0.3717], ["Si", 0.3333, 0.6667, 0.3717], ["Si", 0.3333, 0.1667, 0.3717], ["Si", 0.5, 0.5, 0.3717], ["Si", 0.6667, 0.8333, 0.3717], ["Si", 0.5, 1.0, 0.3717], ["Si", 0.6667, 0.3333, 0.3717], ["Si", 0.8333, 0.6667, 0.3717], ["Si", 0.8333, 0.1667, 0.3717], ["C", 0.1667, 0.6667, 0.3582], ["C", 0.3333, 0.0, 0.3582], ["C", 0.1667, 0.1667, 0.3582], ["C", 0.3333, 0.5, 0.3582], ["C", 0.5, 0.8333, 0.3582], ["C", 0.5, 0.3333, 0.3582], ["C", 0.6667, 0.6667, 0.3582], ["C", 0.8333, 0.0, 0.3582], ["C", 0.6667, 0.1667, 0.3582], ["C", 0.8333, 0.5, 0.3582], ["C", 0.0, 0.8333, 0.3582], ["C", 0.0, 0.3333, 0.3582], ["H", 0.1667, 0.6667, 0.3353], ["H", 0.3333, 0.0, 0.3353], ["H", 0.1667, 0.1667, 0.3353], ["H", 0.3333, 0.5, 0.3353], ["H", 0.5, 0.8333, 0.3353], ["H", 0.5, 0.3333, 0.3353], ["H", 0.6667, 0.6667, 0.3353], ["H", 0.8333, 0.0, 0.3353], ["H", 0.6667, 0.1667, 0.3353], ["H", 0.8333, 0.5, 0.3353], ["H", 0.0, 0.8333, 0.3353], ["H", 0.0, 0.3333, 0.3353], ["Si", 0.0043, 0.5026, 0.0004], ["Si", 0.1644, 0.8263, 0.9987], ["Si", 0.0013, 0.0009, 0.0013], ["Si", 0.1681, 0.3324, 0.0002], ["Si", 0.3424, 0.6692, 0.0006], ["Si", 0.3329, 0.1659, 0.999], ["Si", 0.5037, 0.4996, 0.0003], ["Si", 0.6707, 0.8375, 0.0003], ["Si", 0.5071, 0.0026, 0.9992], ["Si", 0.6695, 0.3339, 0.0003], ["Si", 0.8328, 0.667, 0.0011], ["Si", 0.8341, 0.1671, 0.0004], ["C", 0.1716, 0.6668, 0.0133], ["C", 0.3334, 0.9971, 0.0108], ["C", 0.1687, 0.167, 0.0142], ["C", 0.3359, 0.499, 0.0129], ["C", 0.5043, 0.8363, 0.014], ["C", 0.5006, 0.3313, 0.0132], ["C", 0.6674, 0.6687, 0.0137], ["C", 0.8363, 0.0016, 0.0143], ["C", 0.6689, 0.1692, 0.014], ["C", 0.8369, 0.5013, 0.0136], ["C", 0.0021, 0.8327, 0.0129], ["C", 0.0022, 0.3352, 0.0127], ["Si", 0.1677, 0.667, 0.0539], ["Si", 0.3331, 0.999, 0.053], ["Si", 0.1672, 0.167, 0.0542], ["Si", 0.3338, 0.4995, 0.0538], ["Si", 0.501, 0.8341, 0.054], ["Si", 0.4996, 0.3324, 0.0538], ["Si", 0.6664, 0.6672, 0.0541], ["Si", 0.8335, 0.0002, 0.0542], ["Si", 0.6668, 0.1671, 0.054], ["Si", 0.8339, 0.4998, 0.054], ["Si", 0.0005, 0.8331, 0.0539], ["Si", 0.0001, 0.3336, 0.0538], ["C", 0.1667, 0.5, 0.0674], ["C", 0.3333, 0.8333, 0.0674], ["C", 0.1667, 1.0, 0.0674], ["C", 0.3333, 0.3333, 0.0674], ["C", 0.5, 0.6667, 0.0674], ["C", 0.5, 0.1667, 0.0674], ["C", 0.6667, 0.5, 0.0674], ["C", 0.8333, 0.8333, 0.0674], ["C", 0.6667, 1.0, 0.0674], ["C", 0.8333, 0.3333, 0.0674], ["C", 0.0, 0.6667, 0.0674], ["C", 0.0, 0.1667, 0.0674], ["Si", 0.1667, 0.5, 0.108], ["Si", 0.3333, 0.8333, 0.108], ["Si", 0.1667, 1.0, 0.108], ["Si", 0.3333, 0.3333, 0.108], ["Si", 0.5, 0.6667, 0.108], ["Si", 0.5, 0.1667, 0.108], ["Si", 0.6667, 0.5, 0.108], ["Si", 0.8333, 0.8333, 0.108], ["Si", 0.6667, 1.0, 0.108], ["Si", 0.8333, 0.3333, 0.108], ["Si", 0.0, 0.6667, 0.108], ["Si", 0.0, 0.1667, 0.108], ["C", 0.1667, 0.6667, 0.1215], ["C", 0.3333, 0.0, 0.1215], ["C", 0.1667, 0.1667, 0.1215], ["C", 0.3333, 0.5, 0.1215], ["C", 0.5, 0.8333, 0.1215], ["C", 0.5, 0.3333, 0.1215], ["C", 0.6667, 0.6667, 0.1215], ["C", 0.8333, 0.0, 0.1215], ["C", 0.6667, 0.1667, 0.1215], ["C", 0.8333, 0.5, 0.1215], ["C", 0.0, 0.8333, 0.1215], ["C", 0.0, 0.3333, 0.1215], ["Si", 0.1667, 0.6667, 0.162], ["Si", 0.3333, 0.0, 0.162], ["Si", 0.1667, 0.1667, 0.162], ["Si", 0.3333, 0.5, 0.162], ["Si", 0.5, 0.8333, 0.162], ["Si", 0.5, 0.3333, 0.162], ["Si", 0.6667, 0.6667, 0.162], ["Si", 0.8333, 0.0, 0.162], ["Si", 0.6667, 0.1667, 0.162], ["Si", 0.8333, 0.5, 0.162], ["Si", 0.0, 0.8333, 0.162], ["Si", 0.0, 0.3333, 0.162], ["C", 1.0, 0.5, 0.1754], ["C", 0.1667, 0.8333, 0.1754], ["C", 0.0, 0.0, 0.1754], ["C", 0.1667, 0.3333, 0.1754], ["C", 0.3333, 0.6667, 0.1754], ["C", 0.3333, 0.1667, 0.1754], ["C", 0.5, 0.5, 0.1754], ["C", 0.6667, 0.8333, 0.1754], ["C", 0.5, 1.0, 0.1754], ["C", 0.6667, 0.3333, 0.1754], ["C", 0.8333, 0.6667, 0.1754], ["C", 0.8333, 0.1667, 0.1754], ["Si", 1.0, 0.5, 0.216], ["Si", 0.1667, 0.8333, 0.216], ["Si", 0.0, 0.0, 0.216], ["Si", 0.1667, 0.3333, 0.216], ["Si", 0.3333, 0.6667, 0.216], ["Si", 0.3333, 0.1667, 0.216], ["Si", 0.5, 0.5, 0.216], ["Si", 0.6667, 0.8333, 0.216], ["Si", 0.5, 1.0, 0.216], ["Si", 0.6667, 0.3333, 0.216], ["Si", 0.8333, 0.6667, 0.216], ["Si", 0.8333, 0.1667, 0.216], ["C", 0.1667, 0.6667, 0.2295], ["C", 0.3333, 0.0, 0.2295], ["C", 0.1667, 0.1667, 0.2295], ["C", 0.3333, 0.5, 0.2295], ["C", 0.5, 0.8333, 0.2295], ["C", 0.5, 0.3333, 0.2295], ["C", 0.6667, 0.6667, 0.2295], ["C", 0.8333, 0.0, 0.2295], ["C", 0.6667, 0.1667, 0.2295], ["C", 0.8333, 0.5, 0.2295], ["C", 0.0, 0.8333, 0.2295], ["C", 0.0, 0.3333, 0.2295], ["H", 0.1667, 0.6667, 0.2525], ["H", 0.3333, 0.0, 0.2525], ["H", 0.1667, 0.1667, 0.2525], ["H", 0.3333, 0.5, 0.2525], ["H", 0.5, 0.8333, 0.2525], ["H", 0.5, 0.3333, 0.2525], ["H", 0.6667, 0.6667, 0.2525], ["H", 0.8333, 0.0, 0.2525], ["H", 0.6667, 0.1667, 0.2525], ["H", 0.8333, 0.5, 0.2525], ["H", 0.0, 0.8333, 0.2525], ["H", 0.0, 0.3333, 0.2525], ["Ti", 0.3951, 0.7058, 0.9279], ["O", 0.2019, 0.7725, 0.8687], ["O", 0.8636, 0.6377, 0.8472], ["O", 0.6246, 0.8001, 0.6238], ["P", 0.6066, 0.446, 0.7506], ["Ti", 0.0674, 0.4415, 0.7923], ["O", 0.6094, 0.3567, 0.8302], ["O", 0.5345, 0.0105, 0.9649], ["O", 0.3315, 0.6611, 0.6219], ["O", 0.4875, 0.5109, 0.6241], ["O", 0.0099, 0.0097, 0.9661], ["O", 0.3979, 0.861, 0.7155], ["O", 0.7031, 0.5023, 0.6687], ["O", 0.0479, 0.3357, 0.8276], ["P", 0.9584, 0.121, 0.893], ["O", 0.977, 0.6379, 0.7205], ["O", 0.0826, 0.0289, 0.7208], ["O", 0.0462, 0.2917, 0.7694], ["O", 0.9964, 0.0219, 0.6215], ["Ti", 0.0331, 0.6734, 0.8763], ["O", 0.9619, 0.6274, 0.9214], ["O", 0.0024, 0.8384, 0.884], ["O", 0.1827, 0.339, 0.7149], ["O", 0.4228, 0.7333, 0.8304], ["O", 0.6692, 0.4234, 0.7771], ["O", 0.3926, 0.3802, 0.8154], ["O", 0.3724, 0.8985, 0.6663], ["P", 0.9992, 0.6598, 0.6348], ["O", 0.254, 0.4853, 0.8587], ["P", 0.5774, 0.5891, 0.8919], ["Ti", 0.6773, 0.5028, 0.9471], ["O", 0.9424, 0.8291, 0.6847], ["O", 0.8937, 0.3744, 0.7264], ["O", 0.3657, 0.6739, 0.9661], ["O", 0.7019, 0.7421, 0.8864], ["O", 0.5266, 0.8773, 0.9184], ["P", 0.1704, 0.4265, 0.6891], ["O", 0.358, 0.1737, 0.8488], ["O", 0.8488, 0.6752, 0.7919], ["O", 0.4811, 0.0329, 0.6221], ["O", 0.685, 0.3498, 0.6259], ["O", 0.2006, 0.6598, 0.9245], ["O", 0.1406, 0.545, 0.7044], ["P", 0.0236, 0.526, 0.728], ["P", 0.4797, 0.8889, 0.686], ["O", 0.6894, 0.4753, 0.7232], ["O", 0.3037, 0.5515, 0.7949], ["P", 0.7747, 0.7597, 0.801], ["O", 0.3143, 0.1638, 0.9638], ["O", 0.6267, 0.0284, 0.6882], ["O", 0.0025, 0.5276, 0.6211], ["O", 0.5115, 0.5169, 0.8636], ["O", 0.6805, 0.8577, 0.965], ["O", 0.0294, 0.28, 0.8813], ["Ti", 0.0027, 0.1783, 0.6416], ["O", 0.8464, 0.1684, 0.6231], ["Ti", 0.3664, 0.0623, 0.6497], ["Ti", 0.4697, 0.9381, 0.7499], ["Ti", 0.8363, 0.639, 0.6968], ["O", 0.5662, 0.572, 0.7552], ["O", 0.0045, 0.0793, 0.6748], ["O", 0.8895, 0.1254, 0.7236], ["O", 0.4223, 0.183, 0.7958], ["O", 0.8236, 0.1574, 0.9659], ["O", 0.7586, 0.8259, 0.7716], ["O", 0.3045, 0.1384, 0.6219], ["O", 0.6357, 0.1027, 0.7424], ["O", 0.6336, 0.5002, 0.908], ["O", 0.1606, 0.6516, 0.8109], ["Ti", 0.1542, 0.1595, 0.9477], ["P", 0.6566, 0.7384, 0.745], ["O", 0.8668, 0.6674, 0.622], ["Ti", 0.6834, 0.0044, 0.9441], ["P", 0.3514, 0.1649, 0.7657], ["Ti", 0.7863, 0.5027, 0.8143], ["O", 0.2029, 0.0157, 0.6751], ["O", 0.868, 0.8821, 0.821], ["P", 0.4426, 0.2719, 0.8259], ["O", 0.0874, 0.1289, 0.9103], ["O", 0.3097, 0.5019, 0.6728], ["P", 0.0766, 0.65, 0.9428], ["O", 0.5603, 0.8006, 0.7423], ["O", 0.0371, 0.332, 0.6714], ["O", 0.895, 0.4318, 0.803], ["O", 0.2097, 0.1616, 0.7666], ["O", 0.1385, 0.7895, 0.9627], ["O", 0.5078, 0.7669, 0.6782], ["O", 0.7466, 0.7418, 0.72], ["Ti", 0.8694, 0.818, 0.8616], ["O", 0.1643, 0.317, 0.9648], ["O", 0.6746, 0.3508, 0.9649], ["Ti", 0.4644, 0.6503, 0.6436], ["Ti", 0.071, 0.1909, 0.7402], ["O", 0.0119, 0.4837, 0.8661], ["P", 0.6675, 0.3472, 0.6597], ["Ti", 0.4236, 0.5519, 0.8317], ["O", 0.096, 0.5604, 0.7568], ["Ti", 0.7656, 0.1815, 0.7123], ["O", 0.7614, 0.3037, 0.6759], ["O", 0.8315, 0.0877, 0.9125], ["O", 0.5059, 0.2367, 0.6658], ["O", 0.1549, 0.318, 0.6214], ["O", 0.0175, 0.5193, 0.9644], ["O", 0.1371, 0.8007, 0.6228], ["P", 0.318, 0.7007, 0.805], ["O", 0.6247, 0.6594, 0.8138], ["O", 0.3566, 0.0372, 0.7528], ["O", 0.9139, 0.0192, 0.8681], ["O", 0.39, 0.8264, 0.7836], ["P", 0.0616, 0.9893, 0.689], ["O", 0.4535, 0.3051, 0.7463], ["O", 0.4585, 0.5895, 0.9107], ["P", 0.0888, 0.4031, 0.8573], ["O", 0.819, 0.6562, 0.966], ["O", 0.5255, 0.4995, 0.9651], ["O", 0.9886, 0.6397, 0.6661]]}, "definitions": "The barrier for holes is the channel's valence edge less the insulator's, and that for electrons is the insulator's conduction edge less the channel's. By our own rule, the glass's valence edge passes over one filled level for every 20 anions, which in oxides usually puts it 0.2 to 0.7 eV under the highest, and with nitrogen can put it further. Its conduction edge passes over up to as many empty levels that are spread over fewer than ten atoms.", "run_times": ["r²SCAN and HSE06 on the channel's crystal (8 atoms): 8 s on 16 vCPUs (Intel Xeon).", "melt, quench and vibrations of the glass with PET-MAD, 6 runs (104 atoms): 1,196 to 1,385 s each on 4 vCPUs (Intel Xeon).", "r²SCAN relaxation of the glass in the DFT code, 6 runs (104 atoms): 151 to 1,055 s each on 16 vCPUs (AMD EPYC, Intel Xeon).", "levels of the glass in the DFT code, once with HSE06 and twice with dielectric-dependent PBE0, 6 runs (104 atoms): 420 to 605 s each on 16 vCPUs (AMD EPYC, Intel Xeon).", "melt and quench of the insulator on the channel with PET-MAD, 10 runs (284 atoms): 857 to 1,917 s each on 16 vCPUs (AMD EPYC, Intel Xeon).", "r²SCAN relaxation of the stack in the DFT code, 10 runs (380 atoms): 222 to 725 s each on 16 vCPUs (AMD EPYC, Intel Xeon)."]}